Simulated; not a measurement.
{"material": "amorphous Zr₀.₉La₀.₁O₁.₆₇N₀.₁₉ on GaN", "family": "amorphous insulators on GaN and silicon carbide", "design": {"channel": "GaN", "host": "Zr", "guest": "La", "share": 0.1, "nitrogen": 0.1}, "what": "one cell of amorphous Zr₀.₉La₀.₁O₁.₆₇N₀.₁₉", "formula": "La4Zr31N6O59", "method": "Quenched from the melt with the learned potential PET-MAD, which also gave the vibrations, and relaxed with its cell in r²SCAN (our DFT code). The gap with vibrations is from one snapshot, so its difference from the gap at rest is noisy. A gap is at Γ. It passes over one filled level for every 20 anions, and up to as many empty ones that are spread over fewer than ten atoms. The optical permittivity is from r²SCAN in VASP.", "check_against_measurements": {"summary": "Barriers for holes were compared with 18 photoemission values from three groups, mostly of simple oxides on GaN. A change of insulator within one group's values was 0.63 eV off, against 1.03 eV for predicting no change, but among the metal oxides alone it was hardly better than predicting no change. Barriers for electrons failed the same check (1.6 eV off, no better than no change), and oxynitrides, the interface's own dipole and the other properties are unchecked.", "properties": {"barrier for holes": {"bar": "missed, with an error in a change of 0.63 eV, where 0.5 was allowed and predicting no change gives 1.03", "least_change_taken_as_resolved": "0.65 eV"}}, "failed": {"barrier for electrons": "an error in a change of 1.63 eV, against a bar of 0.50 and 1.60 for predicting no change"}}, "known_limit": "Against 12 measured cases on GaN and SiC, ten of this method's conduction edges were within about 0.8 eV, as often high as low. MgO's was about 3 eV too low, and that of an oxide of Al and Ti 1.5 eV too high. So a change in the barrier for electrons between insulators was no better than predicting none.", "caveats": ["By our own rule, a cell is partly crystallised if its cations' strongest Bragg peak is over half a perfect crystal's. Glassy ones have 0.15 to 0.4 of it, and some lie between.", "The hybrid's gaps of these glasses can miss those of real films by about 2 eV either way. Silica's is 9.9 eV against a measured 8.9 (Afanas'ev and Stesmans, 2000), and MgO's barriers on GaN are 2.3 eV for holes and 0.1 for electrons, against a measured 1.2 and 2.8 (Supardan and colleagues, 2019)."], "quench_ps": 14.4, "partly_crystallised": false, "density_g_cm3": 5.413, "optical_permittivity_zz": 4.781, "gap_ev": {"r2scan": 3.7, "hse06": 4.605, "dielectric_dependent_pbe0": 5.016, "dielectric_dependent_pbe0_with_vibrations": 4.949}, "cations": {"La": {"anions_around": 7.25, "median_bond_angstrom": 2.527}, "Zr": {"anions_around": 6.355, "median_bond_angstrom": 2.136}}, "largest_force_left_ev_angstrom": 0.048, "structure_from_learned_potential": {"lattice_angstrom": [[11.066, 0.0, 0.0], [0.0, 11.066, 0.0], [0.0, 0.0, 11.066]], "sites_fractional": [["O", 0.32, 0.6503, 0.7154], ["Zr", 0.9506, 0.6398, 0.9666], ["Zr", 0.5333, 0.8106, 0.9728], ["O", 0.4998, 0.4644, 0.694], ["Zr", 0.6096, 0.1593, 0.4488], ["N", 0.9175, 0.7808, 0.0679], ["O", 0.3288, 0.5899, 0.0482], ["Zr", 0.2986, 0.1093, 0.2774], ["O", 0.7921, 0.3669, 0.2976], ["Zr", 0.3151, 0.4644, 0.6814], ["Zr", 0.8814, 0.1018, 0.3232], ["O", 0.2308, 0.2828, 0.6665], ["O", 0.5222, 0.5194, 0.4429], ["O", 0.3562, 0.7915, 0.9043], ["O", 0.427, 0.744, 0.376], ["Zr", 0.4989, 0.8724, 0.471], ["O", 0.1484, 0.1874, 0.8902], ["O", 0.6278, 0.7997, 0.5776], ["Zr", 0.0249, 0.8598, 0.2151], ["O", 0.7591, 0.1531, 0.7404], ["O", 0.975, 0.2211, 0.2112], ["Zr", 0.6484, 0.4798, 0.9984], ["O", 0.2417, 0.1037, 0.5057], ["O", 0.5622, 0.0418, 0.5915], ["O", 0.6925, 0.626, 0.331], ["N", 0.2598, 0.2755, 0.3381], ["O", 0.948, 0.9384, 0.3891], ["O", 0.9825, 0.3262, 0.9953], ["O", 0.0624, 0.4838, 0.2274], ["Zr", 0.7126, 0.9581, 0.6944], ["Zr", 0.5894, 0.3078, 0.702], ["Zr", 0.2647, 0.8457, 0.7371], ["O", 0.3642, 0.9126, 0.5953], ["O", 0.009, 0.6803, 0.5774], ["O", 0.7801, 0.1003, 0.4869], ["O", 0.0046, 0.1563, 0.4848], ["Zr", 0.072, 0.1525, 0.0541], ["O", 0.6114, 0.8551, 0.8083], ["Zr", 0.6069, 0.2775, 0.1689], ["O", 0.1102, 0.9113, 0.6543], ["O", 0.6887, 0.1251, 0.266], ["O", 0.2502, 0.0791, 0.0943], ["O", 0.1231, 0.5077, 0.731], ["Zr", 0.5191, 0.6313, 0.2663], ["La", 0.6444, 0.6407, 0.7152], ["O", 0.136, 0.0283, 0.2889], ["O", 0.1049, 0.5278, 0.9812], ["Zr", 0.1064, 0.3588, 0.8547], ["Zr", 0.8316, 0.261, 0.8887], ["O", 0.4756, 0.1469, 0.157], ["Zr", 0.9509, 0.5232, 0.656], ["Zr", 0.1088, 0.9734, 0.4777], ["O", 0.5877, 0.4745, 0.1736], ["Zr", 0.9125, 0.3931, 0.1655], ["O", 0.0642, 0.9667, 0.0366], ["N", 0.9389, 0.3341, 0.7525], ["Zr", 0.3954, 0.3897, 0.3979], ["Zr", 0.9719, 0.802, 0.7288], ["O", 0.8281, 0.5237, 0.0482], ["N", 0.7012, 0.3111, 0.5499], ["O", 0.5673, 0.7586, 0.1472], ["O", 0.7815, 0.5575, 0.5578], ["Zr", 0.2467, 0.6212, 0.8939], ["Zr", 0.375, 0.0995, 0.6453], ["O", 0.851, 0.9142, 0.8243], ["O", 0.2155, 0.309, 0.0765], ["La", 0.8125, 0.7659, 0.4297], ["O", 0.8797, 0.99, 0.1855], ["Zr", 0.5698, 0.9731, 0.1982], ["Zr", 0.152, 0.2799, 0.4995], ["O", 0.5858, 0.6332, 0.9232], ["La", 0.1475, 0.6364, 0.4017], ["Zr", 0.8689, 0.2406, 0.5956], ["Zr", 0.8492, 0.9391, 0.0067], ["O", 0.9012, 0.1137, 0.9655], ["N", 0.1217, 0.7662, 0.8585], ["O", 0.5272, 0.3342, 0.0066], ["O", 0.8468, 0.8797, 0.6071], ["Zr", 0.2396, 0.8975, 0.0254], ["O", 0.1807, 0.8289, 0.4149], ["O", 0.9799, 0.712, 0.3094], ["Zr", 0.6948, 0.4628, 0.4219], ["O", 0.453, 0.0342, 0.3626], ["N", 0.8788, 0.6418, 0.7917], ["O", 0.3438, 0.5189, 0.2762], ["O", 0.7548, 0.3055, 0.0606], ["La", 0.3679, 0.2035, 0.9579], ["O", 0.4241, 0.925, 0.0808], ["O", 0.4563, 0.2526, 0.5476], ["O", 0.9906, 0.3854, 0.522], ["O", 0.6416, 0.8975, 0.3488], ["O", 0.5551, 0.3073, 0.344], ["O", 0.2545, 0.4558, 0.5063], ["O", 0.6632, 0.9502, 0.0382], ["Zr", 0.2223, 0.4712, 0.1383], ["O", 0.3084, 0.012, 0.8021], ["O", 0.6943, 0.393, 0.8329], ["O", 0.2923, 0.4233, 0.8587], ["O", 0.1887, 0.7927, 0.1538], ["O", 0.4787, 0.1869, 0.7762]]}, "structure_after_r2scan": {"lattice_angstrom": [[10.797, 0.021, -0.26], [0.021, 11.094, -0.044], [-0.26, -0.044, 11.305]], "sites_fractional": [["O", 0.3265, 0.6523, 0.7233], ["Zr", 0.9462, 0.6375, 0.9666], ["Zr", 0.5382, 0.8105, 0.9764], ["O", 0.4983, 0.4642, 0.6837], ["Zr", 0.6099, 0.1567, 0.4447], ["N", 0.9187, 0.7775, 0.0663], ["O", 0.3393, 0.5899, 0.0528], ["Zr", 0.2971, 0.1145, 0.2702], ["O", 0.7913, 0.3685, 0.2934], ["Zr", 0.3102, 0.4637, 0.6869], ["Zr", 0.8869, 0.1002, 0.3221], ["O", 0.2366, 0.2816, 0.6652], ["O", 0.5252, 0.5223, 0.4378], ["O", 0.3573, 0.7919, 0.9081], ["O", 0.4268, 0.7443, 0.3707], ["Zr", 0.4942, 0.8742, 0.467], ["O", 0.1438, 0.1878, 0.8898], ["O", 0.6222, 0.8021, 0.5818], ["Zr", 0.0269, 0.8558, 0.2234], ["O", 0.7578, 0.1561, 0.7382], ["O", 0.9753, 0.2197, 0.2067], ["Zr", 0.6395, 0.4775, 0.9987], ["O", 0.2448, 0.1052, 0.5085], ["O", 0.5634, 0.0436, 0.5883], ["O", 0.694, 0.6244, 0.3307], ["N", 0.2567, 0.2766, 0.3403], ["O", 0.9497, 0.9371, 0.3934], ["O", 0.9825, 0.3303, 0.9958], ["O", 0.0648, 0.4872, 0.2207], ["Zr", 0.7089, 0.9555, 0.6997], ["Zr", 0.5924, 0.3071, 0.6936], ["Zr", 0.2751, 0.8456, 0.7382], ["O", 0.3598, 0.9106, 0.591], ["O", 0.0063, 0.6758, 0.5776], ["O", 0.7845, 0.1028, 0.4811], ["O", 0.0095, 0.1529, 0.484], ["Zr", 0.0688, 0.1559, 0.0511], ["O", 0.6078, 0.8554, 0.8112], ["Zr", 0.608, 0.2803, 0.171], ["O", 0.1137, 0.8998, 0.6493], ["O", 0.6916, 0.1254, 0.2653], ["O", 0.2451, 0.0781, 0.0925], ["O", 0.1246, 0.511, 0.7375], ["Zr", 0.5159, 0.631, 0.2619], ["La", 0.6358, 0.6412, 0.7155], ["O", 0.1357, 0.0286, 0.2917], ["O", 0.1093, 0.5314, 0.9789], ["Zr", 0.1074, 0.3618, 0.8611], ["Zr", 0.8283, 0.2658, 0.8869], ["O", 0.4751, 0.1476, 0.1579], ["Zr", 0.9467, 0.523, 0.657], ["Zr", 0.1184, 0.9675, 0.4787], ["O", 0.5836, 0.4755, 0.1705], ["Zr", 0.9095, 0.3912, 0.1648], ["O", 0.0556, 0.9682, 0.0395], ["N", 0.9377, 0.3385, 0.7558], ["Zr", 0.3962, 0.3907, 0.4053], ["Zr", 0.9733, 0.8021, 0.7321], ["O", 0.8249, 0.5243, 0.0459], ["N", 0.7058, 0.3114, 0.5474], ["O", 0.5664, 0.7616, 0.1508], ["O", 0.7759, 0.5596, 0.5608], ["Zr", 0.2542, 0.6224, 0.8965], ["Zr", 0.3793, 0.1006, 0.645], ["O", 0.8546, 0.913, 0.8281], ["O", 0.2222, 0.3098, 0.0736], ["La", 0.8117, 0.7671, 0.4366], ["O", 0.8791, 0.9836, 0.1891], ["Zr", 0.5722, 0.9735, 0.1977], ["Zr", 0.1543, 0.2775, 0.4989], ["O", 0.5839, 0.6337, 0.9219], ["La", 0.1413, 0.6271, 0.399], ["Zr", 0.8735, 0.2362, 0.5964], ["Zr", 0.8534, 0.9385, 0.0074], ["O", 0.8931, 0.1173, 0.9672], ["N", 0.1262, 0.773, 0.8637], ["O", 0.5234, 0.3289, 0.0095], ["O", 0.846, 0.8862, 0.6125], ["Zr", 0.2321, 0.893, 0.0256], ["O", 0.1742, 0.8234, 0.3999], ["O", 0.9699, 0.7096, 0.308], ["Zr", 0.6979, 0.462, 0.4208], ["O", 0.4509, 0.036, 0.3592], ["N", 0.8771, 0.6432, 0.7894], ["O", 0.3393, 0.5192, 0.2806], ["O", 0.7534, 0.3078, 0.0605], ["La", 0.3708, 0.1911, 0.955], ["O", 0.4233, 0.9283, 0.0765], ["O", 0.4599, 0.2523, 0.5436], ["O", 0.9869, 0.3813, 0.5276], ["O", 0.641, 0.9018, 0.3543], ["O", 0.5546, 0.3082, 0.3431], ["O", 0.2537, 0.4561, 0.5097], ["O", 0.6637, 0.9501, 0.0424], ["Zr", 0.2268, 0.4724, 0.1353], ["O", 0.3187, 0.0137, 0.7965], ["O", 0.6868, 0.3935, 0.8358], ["O", 0.2986, 0.4239, 0.8615], ["O", 0.189, 0.7911, 0.1521], ["O", 0.4835, 0.1925, 0.7741]]}, "run_times": ["r²SCAN and HSE06 on the channel's crystal in our DFT code (4 atoms): 11 s on 16 vCPUs (Intel Xeon).", "melt, quench and vibrations of the glass with PET-MAD, 6 runs (100 atoms): 1,982 to 2,131 s each on 4 vCPUs (AMD EPYC).", "r²SCAN relaxation of the glass in our DFT code, 6 runs (100 atoms): 198 to 574 s each on 16 vCPUs (AMD EPYC, Intel Xeon).", "levels of the glass in our DFT code, once with HSE06 and twice with dielectric-dependent PBE0, 6 runs (100 atoms): 245 to 696 s each on 16 vCPUs (AMD EPYC, Intel Xeon).", "melt and quench of the insulator on the channel with PET-MAD, 10 runs (282 atoms): 666 to 2,297 s each on 16 vCPUs (AMD EPYC, Intel Xeon).", "r²SCAN relaxation of the stack in our DFT code, 10 runs (372 atoms): 451 to 1,053 s each on 16 vCPUs (AMD EPYC, Intel Xeon)."]}